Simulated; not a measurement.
{"series": "Permittivity and gap: perovskite CaTiO₃, as a (hkl) film at −2% biaxial strain", "what_changes": "the film's plane", "about": "These values are gathered from the members' own records, and the series may have further members that aren't given here. A pair of members is compared in the methods that have both. The methods disagree on it if two put it in opposite orders, each by more than any stated margin, and it's otherwise too close to tell if one is within that margin. Signs are counted likewise. A percentage is null where the mean size is within the margin. Agreement between methods doesn't show that they're right.", "quantities": [{"quantity": "1000 over the static permittivity normal to the film", "methods_and_checks": ["DFT in VASP at 0 K, in small ordered cells, from structures that the learned potential PET-MAD proposed. Each functional has its own relaxations. A ferroelectric cell's permittivity is that of one frozen domain. So a dopant or strain that makes it more polar can lower it here, and yet raise it at room temperature, by bringing the Curie point nearer. No such permittivity has a check against measurements. Of the checks against measurements that bear on such cells, r²SCAN+rVV10 passed 2 and missed 3, as the members' records say. Undoped CaTiO₃'s permittivity in r²SCAN+rVV10 is about 290 to 590 along its axes, against a measured 170 at room temperature (quoted by Železný and others)."], "members": [{"note": "By formal charges, its ions' shifts give a polarisation in µC/cm² of 13.7 in r²SCAN+rVV10, 15.6 in PBEsol and 9.4 in the LDA. Its own record lists a doubt.", "r²SCAN+rVV10": 13.6, "PBEsol": 17.1, "LDA": 7.1}, {"note": "Its own record lists a doubt.", "r²SCAN+rVV10": 1.5, "PBEsol": 0.4, "LDA": 4.3}, {"r²SCAN+rVV10": 4.9, "PBEsol": 3.8, "LDA": 7.7}]}, {"quantity": "1000 over the mean static permittivity", "methods_and_checks": ["DFT in VASP at 0 K, in small ordered cells, from structures that the learned potential PET-MAD proposed. Each functional has its own relaxations. A ferroelectric cell's permittivity is that of one frozen domain. So a dopant or strain that makes it more polar can lower it here, and yet raise it at room temperature, by bringing the Curie point nearer. No such permittivity has a check against measurements. Of the checks against measurements that bear on such cells, r²SCAN+rVV10 passed 2 and missed 3, as the members' records say. Undoped CaTiO₃'s permittivity in r²SCAN+rVV10 is about 290 to 590 along its axes, against a measured 170 at room temperature (quoted by Železný and others)."], "members": [{"note": "By formal charges, its ions' shifts give a polarisation in µC/cm² of 13.7 in r²SCAN+rVV10, 15.6 in PBEsol and 9.4 in the LDA. Its own record lists a doubt.", "r²SCAN+rVV10": 13.7, "PBEsol": 14.1, "LDA": 11.0}, {"note": "Its own record lists a doubt.", "r²SCAN+rVV10": 2.6, "PBEsol": 0.8, "LDA": 5.8}, {"r²SCAN+rVV10": 6.0, "PBEsol": 4.4, "LDA": 8.5}]}, {"quantity": "the permittivity between fields of ±1 MV/cm normal to the film", "methods_and_checks": ["DFT in VASP at 0 K, in small ordered cells, from structures that the learned potential PET-MAD proposed. Each functional has its own relaxations. Of the checks against measurements that bear on such cells, r²SCAN+rVV10 passed none and missed 1, as the members' records say."], "members": [{"note": "The field switches it in r²SCAN+rVV10 and the LDA. Its own record lists a doubt.", "r²SCAN+rVV10": 296.0, "PBEsol": 68.1, "LDA": 253.0}, {"note": "Its own record lists a doubt.", "r²SCAN+rVV10": 220.0, "PBEsol": 241.0, "LDA": 166.0}, {"r²SCAN+rVV10": 163.0, "PBEsol": 180.0, "LDA": 121.0}]}, {"quantity": "the gap, in eV", "methods_and_checks": ["DFT in VASP at 0 K, in small ordered cells, from structures that the learned potential PET-MAD proposed. Each functional has its own relaxations, but for the hybrids and any G₀W₀, which are on the r²SCAN+rVV10 structures. Of the checks against measurements that bear on such cells, HSE06 passed 1 and missed none, as the members' records say."], "members": [{"note": "Its own record lists a doubt.", "r²SCAN+rVV10": 3.04, "PBEsol": 2.64, "LDA": 2.53, "HSE06": 4.19, "dielectric-dependent hybrid": 4.13}, {"note": "Its own record lists a doubt.", "r²SCAN+rVV10": 2.86, "PBEsol": 2.43, "LDA": 2.41, "HSE06": 4.01, "dielectric-dependent hybrid": 3.92}, {"r²SCAN+rVV10": 2.83, "PBEsol": 2.39, "LDA": 2.38, "HSE06": 3.96, "dielectric-dependent hybrid": 3.87}]}]}